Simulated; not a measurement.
{"formula": "ScFeAl", "space_group": "Amm2", "property": "electric field gradients and quadrupole couplings", "method": {"name": "r²SCAN", "program": "dft", "known_error": "In our tests on 74 crystals, none a known magnet or with a U, 83 quadrupole couplings lay typically 10% from the measured ones, but small ones can be far off, and in four salts with nearly degenerate d orbitals Fe's Mössbauer splittings were mostly 1.6 to 3 times too large."}, "notes": ["The gradients are for atoms at rest. Vzz is the tensor's principal value of largest size. A coupling is the size of eQVzz/h, for the isotope's tabulated quadrupole moment Q (Stone, IAEA, INDC(NDS)-0833, 2021). A site's number counts its element's sites in the structure's order.", "The gradients are those of the magnetic state, whose order, uneven filling of the orbitals or slight distortion can give a site a gradient or an asymmetry that the structure's symmetry forbids. Where it makes a site's atoms differ, the largest is given. An NQR line leaves out the hyperfine field of that order, which would split it.", "The remaining notes are on the crystal's structure and ground state.", "r²SCAN puts the magnetic metals Cr, Fe and Co too low in energy beside many of their compounds, so one that has been made can seem unstable, most of all where that element is among its competing phases.", "r²SCAN can give a metal moments that are too large, or that the real one lacks, and can choose the wrong order."], "values": {"sites": {"Sc1": {"Vzz_1e21_V_per_m2": 1.55, "asymmetry": 0.55, "isotope": "45Sc", "quadrupole_coupling_size_MHz": 8.25, "highest_NQR_line_MHz": 1.71}, "Sc2": {"Vzz_1e21_V_per_m2": 2.16, "asymmetry": 0.67, "isotope": "45Sc", "quadrupole_coupling_size_MHz": 11.5, "highest_NQR_line_MHz": 2.35}, "Fe1": {"Vzz_1e21_V_per_m2": -5.72, "asymmetry": 0.24}, "Fe2": {"Vzz_1e21_V_per_m2": -1.54, "asymmetry": 0.66}, "Fe3": {"Vzz_1e21_V_per_m2": -5.05, "asymmetry": 0.15}, "Al1": {"Vzz_1e21_V_per_m2": -1.24, "asymmetry": 0.11, "Vzz_axis": "towards a neighbouring Fe", "isotope": "27Al", "quadrupole_coupling_size_MHz": 4.39, "highest_NQR_line_MHz": 1.31}, "Al2": {"Vzz_1e21_V_per_m2": -1.72, "asymmetry": 0.05, "Vzz_axis": "at 14° to its shortest bond (to Fe)", "isotope": "27Al", "quadrupole_coupling_size_MHz": 6.09, "highest_NQR_line_MHz": 1.83}}}, "structure": {"cell": {"a": 8.438, "b": 5.202, "c": 8.866}, "sites": [["Sc", "4c", 0.176, 0, 0], ["Sc", "4c", 0.303, 0, 0.3369], ["Fe", "2a", 0, 0, 0.4978], ["Fe", "2b", 0.5, 0, 0.8374], ["Fe", "4d", 0, 0.2341, 0.2552], ["Al", "4c", 0.239, 0, 0.6767], ["Al", "4e", 0.5, 0.2463, 0.0823]], "relaxed_in": "r²SCAN", "starting_structure": "a calculated one from the Materials Project"}, "ground_state": {"method": "r²SCAN", "program": "dft", "energy_above_hull_meV_per_atom": 1, "magnetic_order": "ferromagnetic"}, "notes_on_the_results": {"notes": ["By Löwdin's projections, Al1's p orbital along the axis of Vzz holds 0.98 electrons, and the two across it 0.91 each on average; Al2's p orbital along the axis of Vzz holds 0.99 electrons, and the two across it 0.83 each on average. These counts move charge from anions to cations, so they compare only between sites with like neighbours, and to about 0.03 electron. In our tests an imbalance of under 0.2 electron followed the gradient poorly.", "At Sc1, Sc2, Fe1, Fe2 and Fe3, a coarser mesh of k-points may change the gradient by up to a quarter, or by 0.04 × 10²¹ V/m² where it is small."]}, "run_times": {"this_property": ["r²SCAN single point with electric field gradients, 2 runs (12 atoms, spin-polarised): 48 s (500 k-points) and 97 s (960 k-points) on 16 vCPUs (AMD EPYC).", "r²SCAN single point (12 atoms, 500 k-points, spin-polarised): 59 s on 16 vCPUs (AMD EPYC).", "Together these used 54 vCPU-minutes."]}}